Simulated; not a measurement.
{"formula": "CaCuGe", "space_group": "Pnma", "property": "orbital make-up of the electronic states", "method": {"name": "r²SCAN, with Löwdin's projections of the states", "program": "our DFT code", "known_error": "In our tests on 61 crystals, our DFT code and VASP agreed within 0.05 eV on a centre and 1 point on a share nine times in ten, but another choice of orbitals often changes a share by 10 to 60% of itself, and typically moves a centre by 0.1 eV, or by 0.3 for an early metal's d and 0.7 for a metal's p."}, "notes": ["Our DFT code projects the states on free atoms' orbitals, made orthogonal by Löwdin's method, and our own script averages over energy, so counts and shares are approximate.", "A shell's centre is the mean energy of the middle 80% of its filled states, over all its element's atoms, and its marks are the means around their 10% and 90% points. Its count includes its share of the bonds, so a formally empty shell has one too.", "Energies are from the Fermi level, and states are counted down to −12 eV, or −17 for Ge 4s and Ge 4p. A shell may have gaps between its marks, so its centre is a mean and needn't be a level. Weight in a distant band can pull a mark far out, and the centre too.", "Densities of states are of both spins, and are converged to about 5%, except beside narrow peaks and in dips. Those at the Fermi level are averaged over about 0.1 eV, so beside a steep edge they take in its tail.", "The rest of the states lies in shells that aren't named, such as most elements' outer s, or in no orbital, as between the atoms. Most metals' empty p shells aren't projected on, so their neighbours' counts and shares take in part of that weight.", "The empty d shell of Ca is projected on for the shares, and not for the counts.", "The d shell of Ca is wide enough to take in part of the neighbours' states, so its weight at the Fermi level can be too high."], "structure": {"cell": {"a": 21.262, "b": 4.333, "c": 7.425}, "sites": [["Ca", "4c", 0.0017, 0.25, 0.2146], ["Ca", "4c", 0.1662, 0.25, 0.2933], ["Ca", "4c", 0.3331, 0.25, 0.2065], ["Cu", "4c", 0.0973, 0.25, 0.9153], ["Cu", "4c", 0.2354, 0.25, 0.9135], ["Cu", "4c", 0.4368, 0.25, 0.9199], ["Ge", "4c", 0.0689, 0.25, 0.5919], ["Ge", "4c", 0.2698, 0.25, 0.5825], ["Ge", "4c", 0.3981, 0.25, 0.5852]], "relaxed_in": "r²SCAN", "starting_structure": "a calculated one from the Materials Project"}, "values": {"filled_shells": {"Cu 3d": {"electrons_per_atom": 9.8, "centre_eV": -3.11, "lower_mark_eV": -3.7, "upper_mark_eV": -2.3}, "Ge 4s": {"electrons_per_atom": 1.6, "centre_eV": -8.54, "lower_mark_eV": -10.0, "upper_mark_eV": -4.1}, "Ge 4p": {"electrons_per_atom": 3.8, "centre_eV": -2.49, "lower_mark_eV": -4.7, "upper_mark_eV": -0.6}}, "states_at_the_fermi_level_per_eV_per_atom": 0.28, "mean_states_per_eV_per_atom_in_ranges_from_the_fermi_level": {"−1.5 to 0 eV": 0.45, "−0.3 to 0 eV": 0.31, "0 to 0.3 eV": 0.21, "0 to 1.5 eV": 0.31}, "shares_at_the_fermi_level_percent": {"Ge 4p": 49, "Ca 3d": 26, "Cu 3d": 13, "Ge 4s": 2, "the rest": 9}, "states_at_the_fermi_level_per_eV_per_atom_of_its_element": {"Ca 3d": 0.22, "Cu 3d": 0.11, "Ge 4s": 0.018, "Ge 4p": 0.42}}, "ground_state": {"method": "r²SCAN", "program": "our DFT code", "energy_above_hull_meV_per_atom": 0, "magnetic_order": "none"}, "notes_on_the_results": {"notes": ["Within 1.5 eV of the Fermi level the density of states, per eV and atom and averaged over about 0.1 eV, is highest (0.66) at the lower end of that range. Within 1.5 eV of the Fermi level it is lowest (0.15) at +0.30 eV."]}, "run_times": {"this_property": ["Our DFT code, r²SCAN single point with density of states, 2 runs (36 atoms, 120 k-points, 540-point k-mesh for the density of states): 4.4 to 5.0 min each on 16 vCPUs (AMD EPYC).", "Of these, the runs added for the analysis of the shells (methods run: r²SCAN) used 80 vCPU-minutes.", "Of these, the runs added for the analysis of the Fermi level (methods run: r²SCAN) used 70 vCPU-minutes.", "A calculation may also rest on runs that weren't added for it."]}}